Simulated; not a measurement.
{"property": "capture of carriers at a defect's level", "host": "bixbyite In₂O₃", "formula": "In2O3", "space_group": "Ia-3", "defect": "Ge on a site of In next to an interstitial F", "symbol": "Ge_In–F_i", "level": "(+1/0)", "lies_on": "site 1 of In's 2 kinds (6 O at a mean 2.18 Å in the crystal)", "series": ["Capture at the levels of Ge_In–F_i in bixbyite In₂O₃", "Capture at the (+1/0) level of Ge_In in bixbyite In₂O₃, alone and with a neighbouring defect", "Capture at the (+1/0) level of F_i in bixbyite In₂O₃, alone and with a neighbouring defect"], "method": "Every value is calculated by DFT, and not measured, in our plane-wave PAW DFT code. Each is under its method's name: the screened hybrid HSE06; DD-r²SCAN, which is r²SCAN with a share of 1/ε∞ = 0.232 of unscreened exact exchange; the middle-range hybrid HISS; or plain r²SCAN, whose gap is too narrow. The cell has 160 sites, on r²SCAN's lattice, with one mean-value k-point and smooth cutoffs centred on 510 eV (HSE06 and HISS) and 570 eV (DD-r²SCAN and r²SCAN). Each charge's start came from a search of many sites, shapes and spins in r²SCAN and HSE06, on an earlier build. HSE06 relaxed those starts. To find two states that a downhill path joins, one charge's structure is then given the other charge and relaxed. Each method relaxed both states at those spins, and followed each along the line through the minima, with closed shells kept unpolarised. Lower electronic states were searched for at both minima's structures, and not at the other points. The points take a looser SCF tolerance than the default, which moved a test's energy by under 0.2 meV. Where the carrier leaves its orbital on the defect, the difference of the two curves is extended as a straight line. Levels have Kumagai and Oba's correction (Phys. Rev. B 89, 195205), and count from that method's own band edges. The ions beyond the cell are added, as a second vibration that a point charge displaces, to the relaxation energies, Huang–Rhys factors, light, barriers and cross-sections. Cross-sections follow Alkauskas, Yan and Van de Walle (Phys. Rev. B 90, 075202), on each method's anharmonic curves. All take HSE06's electron–phonon coupling with the bands within 26 meV of the edge, uncorrected for the cell's charge, and a point charge's Sommerfeld factor at HSE06's harmonic mean mass. That analysis is by our own code. There is no spin–orbit coupling, dispersion term, vibrational entropy or narrowing of the gap by vibrations.", "lab_check": {"result": "This kind missed most of the marks that were set before it was compared with measurements. Only its levels passed. The figures are HSE06's, mostly for Si, Ge and GaN, and no gate oxide or silicon nitride was checked.", "levels": "Passed in HSE06 and DD-r²SCAN, and missed in the other two. 55 of 57 were found, and missed by 0.13 eV on average (10% of the gap), and by up to 0.67. DD-r²SCAN's missed by 0.13, HISS's by 0.18 and r²SCAN's by 0.28. Differences within a host missed by 0.14 eV, which is 90% of their mean size, though those over 0.2 eV had the right sign in 93% of pairs. The only three in oxides (Ga₂O₃ and ZnO) were all about 0.4 eV too shallow (34 to 71% of their depth). HSE06's gaps of GaN and AlN are 8% too narrow, and the other hybrids' 5 to 16% too wide. Oxides' gaps may be further off.", "relaxation_energies": "Missed. 20 were too large by 0.17 eV on average (53% of the measured mean), as an offset and not a factor, and the other hybrids' were larger still. In GaN about 0.07 eV of that comes from how the measured ones are defined. Changes within a host were good to 28%, and those over 0.1 eV had the right sign in 96% of pairs. Ten phonon energies were 37% too low, largely as they leave out the ions beyond the cell.", "light": "Missed. All 16 energies were too low, by 0.45 eV on average (17%; DD-r²SCAN's missed by 12% and HISS's by 11%) and by up to 1.3 in ZnO, though changes over 0.2 eV within a host all had the right sign. Ten widths in GaN were within 11% on average, but their order was unreliable.", "cross_sections": "Missed badly. 30 of 44 got a value. The 16 that release under three times their relaxation energy were off by a median factor of 10, and by up to 10⁵. The other 14 were off by a median factor of about 6,000, and by up to 10¹⁰ or more, nearly all too low, as were all 7 at attractive centres.", "barriers": "Missed. The cross-sections' own had a value for only 11, which missed by 0.02 eV on average, or as much as their size. Of the 16 classical barriers on the curves, 8 were under 0.1 eV, and the rest were 0.12 to 2.3 eV. So a high barrier or a small cross-section here doesn't show that the real capture is slow."}, "known_error": "A random sample, of 69 levels of 25 defects, was repeated in HSE06 in a cell about twice as large, at one k-point. In gaps over 2 eV the levels moved by 0.3% of the gap on average, the relaxation energies by 1.5% of their mean and the barriers by 5% of theirs. In narrower gaps those were 1.3%, 7% and 27%, the last mostly in a few cases. Cross-sections typically moved under twofold, but at worst by over 10⁵ (in Ge). By the later, fuller set of those repeats, about one in nine distances between the minima, and one in seven Huang–Rhys factors, moved by 10% or more. Searching 26 crossings in all coordinates changed their barriers by about 20% of their mean, and lowered 5 by over 0.1 eV. In a small cell, VASP's HSE06 repeated 172 sums of the two relaxation energies to 0.3% of their mean in the wider gaps, and to 0.5% in the narrower. In one more it ended in another electronic state, and was 55% higher. A barrier that rests on an extended curve is rough. Searching 61 defects again, with three times the random moves, found a lower state at 7 of their 183 stable charges (4%).", "definitions": "Q is the mass-weighted distance along the straight line from the higher charge's minimum (x = 0) to the lower's (x = 1). A charge's relaxation energy is its energy at the other's structure above its own minimum. Its phonon energy is from the cell's curvature along Q about that minimum, and its Huang–Rhys factor counts the phonons in its relaxation. A barrier on the curves is the least classical energy at which the two states meet, with the carrier at its band's edge. Tunnelling or a crossing off the line can make a real activation energy far lower, and a repulsive centre's field adds to it. Marcus's is (released − λ)²/4λ, for the mean relaxation energy λ, where the two are within twofold. A capture is inverted if it releases more than the final charge's relaxation energy. Light's energies are vertical ones, between the level and that band's edge. They're given where they lie in the gap and both charges keep the carrier on the defect, and don't show that it glows. A width is at half height, for a Gaussian. It takes one vibration along the line for all those in the cell, and so is narrower than they would give wherever soft and stiff ones both take part. A cross-section is for direct capture by many phonons alone, into one final structure, and is the coefficient over √(3kT/m), with the density-of-states mass. It leaves out capture through excited or hydrogen-like states, other vibrations, Auger capture and light, so a real one can be far larger. The carrier is taken to be in its band, though many oxides trap holes by themselves. A host's atom between the sites, with an empty site beside it, has sometimes just swung aside by about 1 Å, with its bonds whole. A small v is a vacancy.", "notes_with_values_in_HSE06_unless_they_name_another_method": ["In this host HSE06 traps a hole with no defect, about 0.12 eV from its band's edge. So a defect binds one only by as much as its level is deeper than that.", "Some of these results are doubtful; see the notes after them."], "band_gap_eV": {"HSE06": 2.6, "DD-r²SCAN": 3.52, "HISS": 3.55, "r²SCAN": 1.67}, "level_above_valence_band_eV": {"HSE06": 0.69, "DD-r²SCAN": 1.24, "HISS": 1.21, "r²SCAN": 0.02}, "distance_between_the_minima_u½Å": {"HSE06": 4.37, "DD-r²SCAN": 4.26, "HISS": 4.15, "r²SCAN": 4.31}, "longest_move_of_an_atom_Å": {"HSE06": 0.51, "DD-r²SCAN": 0.47, "HISS": 0.44, "r²SCAN": 0.51}, "part_of_each_relaxation_energy_from_ions_beyond_the_cell_eV": 0.22, "states": [{"charge": 1, "net_spin_μB": 1, "structure_in_HSE06": "One F lies between the sites, with 3 In at 2.10 to 2.67 Å and 4 O at 2.34 to 2.72 Å. One Ge lies on a 6-fold site of In, with 6 O at 1.86 to 2.00 Å. Those two atoms are 3.79 Å apart. Of the host's other atoms, these have drawn apart: In–O from 2.21 to 3.16 Å.", "relaxation_is_a_rough_one_from_an_extended_curve_in": "HSE06, DD-r²SCAN and r²SCAN", "relaxation_energy_eV": {"HSE06": 1.32, "DD-r²SCAN": 1.41, "HISS": 1.47, "r²SCAN": 0.92}, "phonon_energy_meV": {"HSE06": 24, "DD-r²SCAN": 26, "HISS": 27, "r²SCAN": 21}, "Huang_Rhys_factor": {"HSE06": 49.0, "DD-r²SCAN": 50.0, "HISS": 50.0, "r²SCAN": 37.0}}, {"charge": 0, "net_spin_μB": 0, "structure_in_HSE06": "One F lies between the sites, with 4 In at 2.16 to 2.71 Å and 6 O at 2.44 to 2.72 Å. One Ge lies on a 6-fold site of In, with 6 O at 1.83 to 1.98 Å. Those two atoms are 4.07 Å apart.", "relaxation_energy_eV": {"HSE06": 1.62, "DD-r²SCAN": 1.67, "HISS": 1.72, "r²SCAN": 1.41}, "phonon_energy_meV": {"HSE06": 27, "DD-r²SCAN": 28, "HISS": 29, "r²SCAN": 26}, "Huang_Rhys_factor": {"HSE06": 54.0, "DD-r²SCAN": 55.0, "HISS": 55.0, "r²SCAN": 49.0}}], "electron_capture": {"reaction": "Ge_In–F_i(+1) + e⁻ → Ge_In–F_i(0)", "centre": "attractive", "energy_released_eV": {"HSE06": 1.91, "DD-r²SCAN": 2.28, "HISS": 2.34, "r²SCAN": 1.65}, "barrier_rests_on_an_extended_curve_in": "r²SCAN", "barrier_on_the_curves_eV": {"HSE06": 0.01, "DD-r²SCAN": 0.06, "HISS": 0.06, "r²SCAN": 0.01}, "Marcus's_barrier_eV": {"HSE06": 0.03, "DD-r²SCAN": 0.09, "HISS": 0.09, "r²SCAN": 0.05}, "emitted_light_eV": {"HSE06": 0.3, "DD-r²SCAN": 0.61, "HISS": 0.62, "r²SCAN": 0.24}, "no_cross_section": "No usable electron–phonon coupling was obtained."}, "hole_capture": {"reaction": "Ge_In–F_i(0) + h⁺ → Ge_In–F_i(+1)", "centre": "neutral", "energy_released_eV": {"HSE06": 0.69, "DD-r²SCAN": 1.24, "HISS": 1.21, "r²SCAN": 0.02}, "barrier_rests_on_an_extended_curve_in": "HSE06, DD-r²SCAN, HISS and r²SCAN", "barrier_on_the_curves_eV": {"HSE06": 0.09, "DD-r²SCAN": 0.01, "HISS": 0.02}, "Marcus's_barrier_eV": {"HSE06": 0.1, "DD-r²SCAN": 0.01, "HISS": 0.02, "r²SCAN": 0.28}, "absorbed_light_that_frees_the_carrier_eV": {"HSE06": 2.31, "DD-r²SCAN": 2.91, "HISS": 2.93, "r²SCAN": 1.42}, "doubts_on_the_cross_section": "The coupling along the line is very weak, as it is where symmetry forbids it, so other vibrations, or a band just past the edge, may carry the capture.", "direct_multiphonon_cross_section_at_300_K_cm²": {"HSE06": 4.6e-17, "DD-r²SCAN": 1.2e-15, "HISS": 5.4e-16, "r²SCAN": 6.4e-20}, "its_range_among_the_hybrids_in_decades": 1.4, "in_HSE06": {"coupling_eV_per_u½Å": 0.0039, "coupling_taken_at": "Ge_In–F_i(+1)", "Sommerfeld_factor_at_300_K": 1.0, "coefficient_at_300_K_cm³_per_s": 2.4e-10, "cross_section_cm²": {"150 K": 1.2e-17, "450 K": 8.1e-17}, "its_activation_energy_near_300_K_eV": 0.04}}, "agreement_between_methods": {"the_level_lies": {"in the gap's lower half": "HSE06, DD-r²SCAN, HISS and r²SCAN"}, "the_lower_barrier_on_the_curves_is": {"the electron's": "HSE06 and r²SCAN", "the hole's": "DD-r²SCAN", "neither, within 0.05 eV or both too high": "HISS"}, "the_electron's_capture_is": {"inverted": "HSE06, DD-r²SCAN, HISS and r²SCAN"}, "the_hole's_capture_is": {"not inverted": "HSE06, DD-r²SCAN, HISS and r²SCAN"}, "range_of_λ_among_the_hybrids_as_percent_of_its_mean": 8}, "atoms_in_HSE06": {"orbital_that_takes_the_carrier": "By Löwdin's projections at x = 0.4 and one k-point, which can make like atoms differ, it has 71% on O2 (mostly p) and 10% on O6 (mostly p), and 1% on the half of the atoms that is furthest from the defect.", "bonds_and_near_distances_that_change_most_Å_from_+1_to_0": ["In1–O2 3.156 → 2.515", "In3–F1 2.666 → 2.277", "In4–O2 2.371 → 2.199", "O8–In2 2.260 → 2.379", "O11–In1 2.127 → 2.225", "In5–O3 2.298 → 2.208"], "columns": "atom | place at x = 0, in Å from the defect's middle | move to x = 1, in Å | moments at x = 0 and 1, in μB | Bader charges likewise", "nearest_atoms": ["F1 | 0.81 1.49 -0.85 | -0.01 0.51 0.03 | 0.05 0.00 | -0.79 -0.81", "Ge1 | -0.81 -1.49 0.85 | 0.03 0.07 -0.10 | 0.01 0.00 | 2.54 2.52", "O1 | -1.58 -2.71 2.03 | 0.02 0.04 -0.02 | 0.00 0.00 | -1.32 -1.31", "O2 | -0.50 -0.44 -0.69 | 0.39 0.15 0.16 | 0.77 0.00 | -0.81 -1.31", "O3 | 0.50 -0.56 1.89 | -0.01 -0.01 0.12 | 0.01 0.00 | -1.31 -1.31", "O4 | 0.50 -2.66 -0.01 | 0.00 -0.05 -0.01 | 0.00 0.00 | -1.31 -1.32", "O5 | -2.07 -0.18 1.61 | 0.01 0.03 -0.04 | 0.00 0.00 | -1.31 -1.32", "O6 | -2.05 -2.24 -0.52 | -0.02 -0.01 0.01 | 0.12 0.00 | -1.26 -1.31", "In1 | 1.92 0.90 0.84 | -0.16 -0.07 -0.12 | 0.00 0.00 | 2.01 2.02", "In2 | -0.81 1.24 -2.21 | 0.05 -0.06 0.12 | 0.00 0.00 | 2.04 2.03", "O7 | 3.07 2.38 -0.14 | 0.03 -0.05 0.04 | 0.00 0.00 | -1.30 -1.30", "O8 | 0.57 2.82 -3.04 | 0.03 0.03 -0.06 | 0.00 0.00 | -1.30 -1.30", "In3 | 2.10 3.63 -1.75 | -0.01 -0.01 0.01 | 0.00 0.00 | 2.00 2.02", "O9 | -1.78 2.29 -0.62 | -0.03 -0.01 0.02 | 0.00 0.00 | -1.30 -1.30", "In4 | 1.39 -1.39 -1.76 | -0.03 -0.01 0.03 | 0.00 0.00 | 1.97 1.97", "O10 | 0.59 4.64 -0.66 | -0.01 0.06 -0.01 | 0.00 0.00 | -1.30 -1.30", "In5 | 2.12 -1.42 3.27 | -0.01 0.02 -0.01 | 0.00 0.00 | 1.97 1.97", "O11 | 3.34 0.01 2.14 | -0.04 0.02 -0.03 | 0.00 0.00 | -1.30 -1.31", "O12 | 0.20 2.28 -5.70 | 0.00 0.00 -0.02 | 0.00 0.00 | -1.31 -1.31", "O13 | 0.66 2.35 -8.45 | 0.01 0.00 -0.01 | 0.00 0.00 | -1.31 -1.32"]}, "curves_in_HSE06": {"columns": "x | Q in u½Å | the cell's energy in eV above its own minimum, of Ge_In–F_i(+1) | of Ge_In–F_i(0). Brackets mark a point that the curve leaves out, as one charge's electrons are changing their state there or before it, and a dash one that wasn't obtained.", "points": ["-1.28 | -5.57 | 2.601 | –", "-0.95 | -4.16 | 1.410 | (4.610)", "-0.64 | -2.80 | 0.616 | (3.485)", "-0.33 | -1.46 | 0.159 | 2.405", "0.00 | 0.00 | 0.000 | 1.396", "0.20 | 0.87 | 0.051 | 0.914", "0.40 | 1.75 | 0.195 | 0.529", "0.60 | 2.62 | 0.409 | 0.244", "0.80 | 3.50 | (0.637) | 0.064", "1.00 | 4.37 | (0.694) | 0.000", "1.30 | 5.69 | (0.837) | 0.168", "1.56 | 6.80 | (1.289) | 0.646", "1.78 | 7.80 | (2.080) | 1.461", "1.99 | 8.69 | (3.265) | 2.680"]}, "host_crystal": {"primitive_cell_Å": ["5.0785 5.0785 5.0785", "5.0785 -5.0785 -5.0785", "-5.0785 5.0785 -5.0785"], "supercell_matrix": [[-1, 1, 0], [-1, -1, -2], [-1, -2, -1]], "nearest_image_Å": 14.4, "means_over_directions_in_r²SCAN": {"optical_permittivity": 4.31, "static_permittivity": 10.5, "mean_longitudinal_optical_phonon_meV": 70}, "masses_of_one_band_and_valley_in_HSE06": {"electron": {"density_of_states": 0.22, "harmonic_mean": 0.22}, "hole": {"density_of_states": 5.0, "harmonic_mean": 4.4}}}, "notes_on_the_results": {"notes_with_values_in_HSE06_unless_they_name_another_method": ["The search for starts, in HSE06 or r²SCAN, met a state well under its own lowest Ge_In–F_i(+1), at this charge or another, in which the host had rearranged further or another defect had formed. That state wasn't taken as a start.", "In HSE06 and HISS the carrier changes its orbital on the defect between the minima. The curves keep to one orbital, so barriers beyond that change are less sure."]}, "run_times": ["HSE06 relaxation and search for lower electronic states in our DFT code, 3 runs (161 atoms): 24 to 31 s each on one H100.", "HSE06 in our DFT code: both charges' relaxations, the points of both curves, and the searches for lower electronic states (161 atoms): 281 s on one H100.", "HSE06 relaxation of the perfect supercell, and band edges in the primitive cell, in our DFT code (160 atoms): 18 s on one H200.", "HSE06 electron–phonon couplings with the band edges in our DFT code (161 atoms): 169 s on one H100.", "DD-r²SCAN in our DFT code: both charges' relaxations, the points of both curves, and the searches for lower electronic states (161 atoms): 394 s on one H100.", "DD-r²SCAN relaxation of the perfect supercell, and band edges in the primitive cell, in our DFT code (160 atoms): 16 s on one H100.", "HISS in our DFT code: both charges' relaxations, the points of both curves, and the searches for lower electronic states (161 atoms): 355 s on one H100.", "HISS relaxation of the perfect supercell, and band edges in the primitive cell, in our DFT code (160 atoms): 38 s on one H200.", "r²SCAN in our DFT code: both charges' relaxations, the points of both curves, and the searches for lower electronic states (161 atoms): 1,491 s on 32 vCPUs (AMD EPYC 9755).", "r²SCAN relaxation of the perfect supercell, and band edges in the primitive cell, in our DFT code (160 atoms): 84 s on 32 vCPUs (Intel Xeon)."]}